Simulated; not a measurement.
{"formula": "V3Fe", "space_group": "Pm-3n", "property": "phonon spectrum", "method": {"name": "harmonic phonons by finite displacements in r²SCAN", "program": "The DFT code for the forces and phonopy 4.13 for the interpolation, with our own scripts for the force constants and sums", "known_error": "In our tests on crystals that r²SCAN makes magnetic metals, the highest optical frequency at Γ, without any longitudinal shift, was typically 4% from the measured one and at worst 19% (12 crystals), but it gave a stable ferromagnet (hcp Co) a large imaginary mode in two programs."}, "notes": ["The force constants are from frozen waves at 5 distinct wavevectors, on a superlattice that is at least 13 Å across.", "Its magnetic state has less symmetry than its space group, as has any distortion that comes with it, which can split modes, and where it makes two kinds of one named point, the softer is listed.", "The electrons are smeared by 0.15 eV, which weakens any anomaly that comes from the Fermi surface.", "The sums over the modes are given whether or not the crystal survives to each temperature, and leave out anharmonicity, thermal expansion, the electrons' part and the spins' part.", "The k-points can move a metal's low modes far: in our tests a denser mesh raised one by half in one metal, and made a large imaginary one real in another.", "An instability that the Fermi surface causes between the calculated wavevectors could be missed, as could a weak one to a uniform strain.", "The Debye temperature is that of a Debye spectrum with the same mean frequency, and can lie far from the usual one, which rests on the sound waves.", "The dispersion's lines are in the reciprocal axes of the conventional cell, and run from Γ up to the wave that doubles the primitive cell. A point with * is interpolated, which is least sure for the lowest branches, and can make a real mode imaginary.", "The remaining notes are on the crystal's structure and ground state.", "A real form can lie above another if it is made at high pressure or temperature. DFT can also misrank two forms, as r²SCAN puts rutile above anatase, and hcp Co above bcc.", "r²SCAN puts the magnetic metals Cr, Fe and Co too low in energy beside many of their compounds, so one that has been made can seem unstable, most of all where that element is among its competing phases.", "r²SCAN can give a metal moments that are too large, or that the real one lacks, and can choose the wrong order."], "values": {"has_imaginary_modes": false, "highest_frequency_cm-1": 351, "optical_frequencies_at_gamma_cm-1": [183, 183, 183, 211, 211, 211, 224, 224, 224, 256, 256, 256, 257, 257, 257, 294, 294, 294, 340, 340, 348], "frequencies_at_zone_boundary_cm-1": {"X": [102, 111, 136, 137, 192, 192, 214, 214, 219, 221, 231, 231, 235, 235, 237, 237, 245, 245, 277, 279, 299, 299, 348, 348], "M": [147, 159, 159, 163, 166, 176, 176, 194, 228, 229, 229, 230, 236, 236, 240, 246, 260, 260, 261, 263, 274, 292, 292, 351], "R": [168, 168, 168, 176, 176, 176, 201, 201, 209, 209, 217, 217, 217, 218, 218, 218, 248, 270, 283, 283, 283, 286, 286, 286]}, "dispersion_cm-1": {"(ζ, 0, 0)": {"ζ = 0": [0, 0, 0, 183, 183, 183, 211, 211, 211, 224, 224, 224, 256, 256, 256, 257, 257, 257, 294, 294, 294, 340, 340, 348], "ζ = 1/8*": [24, 27, 66, 178, 180, 191, 205, 206, 214, 224, 225, 226, 246, 246, 255, 255, 266, 267, 289, 294, 295, 327, 341, 344], "ζ = 1/4*": [54, 57, 126, 167, 170, 195, 196, 209, 221, 223, 226, 226, 236, 238, 251, 252, 272, 273, 274, 292, 296, 297, 342, 343], "ζ = 3/8*": [84, 90, 150, 152, 175, 192, 192, 220, 223, 225, 229, 230, 232, 233, 244, 248, 249, 260, 276, 277, 298, 298, 345, 347], "ζ = 1/2": [102, 111, 136, 137, 192, 192, 214, 214, 219, 221, 231, 231, 235, 235, 237, 237, 245, 245, 277, 279, 299, 299, 348, 348]}, "(ζ, ζ, 0)": {"ζ = 0": [0, 0, 0, 183, 183, 183, 211, 211, 211, 224, 224, 224, 256, 256, 256, 257, 257, 257, 294, 294, 294, 340, 340, 348], "ζ = 1/8*": [35, 57, 82, 176, 186, 188, 201, 208, 209, 221, 226, 228, 242, 242, 253, 254, 268, 271, 287, 293, 295, 327, 327, 342], "ζ = 1/4*": [76, 106, 149, 164, 182, 192, 192, 208, 211, 212, 226, 232, 233, 235, 244, 252, 267, 270, 282, 284, 290, 294, 301, 343], "ζ = 3/8*": [118, 145, 160, 165, 173, 181, 186, 211, 215, 225, 229, 229, 230, 233, 238, 254, 258, 258, 267, 269, 284, 289, 293, 348], "ζ = 1/2": [147, 159, 159, 163, 166, 176, 176, 194, 228, 229, 229, 230, 236, 236, 240, 246, 260, 260, 261, 263, 274, 292, 292, 351]}, "(ζ, ζ, ζ)": {"ζ = 0": [0, 0, 0, 183, 183, 183, 211, 211, 211, 224, 224, 224, 256, 256, 256, 257, 257, 257, 294, 294, 294, 340, 340, 348], "ζ = 1/8*": [61, 62, 94, 182, 183, 186, 203, 204, 205, 221, 223, 231, 238, 243, 247, 260, 262, 276, 285, 292, 293, 325, 327, 328], "ζ = 1/4": [115, 115, 159, 182, 186, 191, 197, 197, 199, 217, 219, 226, 233, 234, 239, 250, 253, 269, 281, 283, 283, 290, 304, 306], "ζ = 3/8*": [154, 157, 168, 171, 176, 176, 200, 203, 211, 215, 216, 223, 225, 225, 231, 234, 246, 261, 275, 275, 277, 288, 292, 295], "ζ = 1/2": [168, 168, 168, 176, 176, 176, 201, 201, 209, 209, 217, 217, 217, 218, 218, 218, 248, 270, 283, 283, 283, 286, 286, 286]}}, "density_of_states": {"bin_width_cm-1": 20, "percent_of_modes": [0, 0, 0, 1, 1, 2, 3, 5, 7, 9, 12, 21, 12, 8, 13, 2, 3, 2]}, "mean_frequency_cm-1": 227, "mean_frequency_by_element_cm-1": {"V": 227, "Fe": 224}, "debye_temperature_of_the_mean_frequency_K": 435, "widest_gap_cm-1": 0, "zero_point_energy_meV_per_atom": 42.2, "vibrational_free_energy_meV_per_atom": {"50 K": 42, "100 K": 41, "200 K": 29, "298 K": 8, "600 K": -99, "1000 K": -298}, "vibrational_entropy_J_per_K_mol_atoms": {"50 K": 0.8, "100 K": 5.3, "200 K": 16.4, "298 K": 24.9, "600 K": 41.4, "1000 K": 54.0}, "isochoric_heat_capacity_J_per_K_mol_atoms": {"50 K": 2.6, "100 K": 11.3, "200 K": 19.9, "298 K": 22.5, "600 K": 24.3, "1000 K": 24.7}, "isochoric_specific_heat_at_298_K_J_per_g_K": 0.431, "mean_on_site_force_constant_N_per_m": {"V": 166, "Fe": 174}, "rms_displacement_along_one_axis_at_298_K_Å": {"V": 0.065, "Fe": 0.062}, "rms_displacement_along_one_axis_at_0_K_Å": {"V": 0.04, "Fe": 0.038}}, "structure": {"cell": {"a": 4.64}, "sites": [["V", "6c", 0.25, 0, 0.5], ["Fe", "2a", 0, 0, 0]], "relaxed_in": "r²SCAN", "starting_structure": "a calculated one from the Materials Project"}, "ground_state": {"method": "r²SCAN", "program": "dft", "energy_above_hull_meV_per_atom": 13, "magnetic_order": "antiferromagnetic"}, "notes_on_the_results": {"notes": ["The zone's boundary is listed only where a wave doubles the cell. The softest mode there has 79% of its kinetic energy on V and 21% on Fe, and moves the atoms mostly across the wavevector. V moves furthest.", "The spectrum has no gap wider than 6 cm⁻¹.", "The forces are those of its calculated antiferromagnetic order at 0 K.", "The remaining notes are on the crystal's structure and ground state.", "The crystal lies 13 meV per atom above another structure of this formula, one built by analogy with a form of Mn₃Fe, in space group P4/mmm."]}, "run_times": {"this_property": ["r²SCAN single point, 19 runs (spin-polarised): from 36 s (16 atoms, 8×8×8 k-mesh) to 21 min (32 atoms, 256 k-points) on 16 vCPUs, summing to 2.9 h.", "phonopy, phonon spectrum and thermal properties from given force constants (8 atoms): 2 s on 4 vCPUs (AMD EPYC).", "phonopy, phonon density of states from given force constants (8 atoms): 2 s on 4 vCPUs (AMD EPYC).", "phonopy, phonon dispersion from given force constants (8 atoms): 1 s on 4 vCPUs (AMD EPYC).", "Together these used 46 vCPU-hours."]}}